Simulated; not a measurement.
{"material": "amorphous Ge₂₂Ga₁₃Si₉Se₅₆", "family": "chalcogenide glasses", "design": {"Ge": 22, "As": 0, "Sb": 0, "Si": 9, "Ga": 13, "chalcogens": {"Se": 100}}, "nominal_atomic_percent": {"Ge": 22, "Ga": 13, "Si": 9, "Se": 56.0}, "method": "A learned potential (a NEP fitted to r²SCAN-D3) cooled 16 melts of about 400 atoms from 1400 K at 0.5 K/ps in LAMMPS. The melts were cooled under 0.1 GPa, which was then released. The densities and neighbours are the potential's, at 300 K, over the 16 that stayed amorphous. The mean coordination counts an atom's neighbours, which lie within 1.18 times the sum of the covalent radii. The neighbours are counted in the same way. The rest are means over small cells, which the potential quenched faster. r²SCAN-D3 in the DFT code relaxed the atoms without spin, in a cell whose volume the potential had set, and HSE06 was run on the result. A gap lies between a cell's highest filled and lowest empty levels at Γ. The gap without tail states leaves about four orbitals per hundred atoms out of each band. The formation energy is from the elements' crystals, with no correction. The quench is many orders of magnitude faster than any real melt's, and the glass has no hydrogen or pores, so a deposited film may be denser or lighter. This composition may crystallise or unmix when it is really melted. In tests r²SCAN-D3 lowered the potential's resting cells by 20 to 75 meV/atom, so the potential's structures are approximate.", "check_against_measurements": {"summary": "This method's density was compared with 44 bulk chalcogenide glasses. It was 5% low on average and 12% low at worst, and a change between any two was off by 4.4% (root mean square). Between like glasses of one series it did no better than keeping the volume of an atom constant. The error follows the composition, for a reason that is unchecked. Ge–As–Se glasses with at most 25% Ge and at least 60% Se were 6 to 10% too light and GeS₂ 12%, while selenides with 33 to 40% Ge were within 2%, glasses with Ga within about 3%, and tellurides 0 to 5% too light. The number density is the same quantity over the known mean mass, so it has the same errors. No deposited film was compared, and nor was any gap, formation energy or coordination number.", "properties": {"density": {"bar": "met", "least_change_taken_as_resolved": "13%"}, "number density": {"bar": "met", "least_change_taken_as_resolved": "13%"}}}, "density_g_per_cm3": {"mean": 4.317, "standard_error": 0.01}, "atoms_per_nm3": {"mean": 36.211, "standard_error": 0.087}, "mean_coordination": {"mean": 3.019, "standard_error": 0.004}, "formation_energy_ev_per_atom": {"mean": -0.329, "standard_error": 0.005}, "r2scan_gap_ev": {"mean": 0.996, "standard_error": 0.126}, "r2scan_gap_without_tail_states_ev": {"mean": 1.871, "standard_error": 0.047}, "hse06_gap_ev": {"mean": 1.4, "standard_error": 0.136}, "hse06_gap_without_tail_states_ev": {"mean": 2.315, "standard_error": 0.052}, "each_glass_density_g_per_cm3": [4.394, 4.3, 4.387, 4.239, 4.299, 4.29, 4.277, 4.316, 4.331, 4.314, 4.332, 4.277, 4.349, 4.282, 4.337, 4.349], "neighbours": {"Ga": {"Ga": {"number": 0.012, "distance_angstrom": 2.416}, "Ge": {"number": 0.184, "distance_angstrom": 2.507}, "Si": {"number": 0.01, "distance_angstrom": 2.411}, "Se": {"number": 3.794, "distance_angstrom": 2.456}}, "Ge": {"Ga": {"number": 0.109, "distance_angstrom": 2.507}, "Ge": {"number": 0.776, "distance_angstrom": 2.561}, "Si": {"number": 0.03, "distance_angstrom": 2.438}, "Se": {"number": 2.487, "distance_angstrom": 2.531}}, "Si": {"Ga": {"number": 0.014, "distance_angstrom": 2.411}, "Ge": {"number": 0.073, "distance_angstrom": 2.438}, "Si": {"number": 0.021, "distance_angstrom": 2.341}, "Se": {"number": 3.892, "distance_angstrom": 2.298}}, "Se": {"Ga": {"number": 0.881, "distance_angstrom": 2.456}, "Ge": {"number": 0.977, "distance_angstrom": 2.531}, "Si": {"number": 0.626, "distance_angstrom": 2.298}, "Se": {"number": 0.001, "distance_angstrom": 2.374}}}, "small_cells": {"asked": 6, "relaxed": 6, "with_hse06": 6, "whose_relaxation_ended_early": 0, "with_crystalline_order": 0}, "run_times": ["a learned potential's quench at 0.5 K/ps in LAMMPS, 4 melts to a run, 4 runs (400 atoms): 4,765 to 6,520 s each on 4 vCPUs (AMD EPYC, Intel Xeon).", "a learned potential's quench of 6 small cells in LAMMPS (78 atoms): 257 s on 4 vCPUs (AMD EPYC).", "r²SCAN-D3 relaxation, 6 runs (77 to 78 atoms): 80 to 381 s each on 16 vCPUs (AMD EPYC, Intel Xeon).", "r²SCAN-D3 single point, 6 runs (77 to 78 atoms): 9 to 17 s each on 16 vCPUs (AMD EPYC, Intel Xeon).", "HSE06 single point, 6 runs (77 to 78 atoms): 25 to 30 s each on 16 vCPUs (AMD EPYC)."]}